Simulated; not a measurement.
{"formula": "La2AuZn4Al3", "space_group": "P-4m2", "property": "plasma frequency and Fermi velocity", "method": {"name": "r²SCAN", "program": "The DFT code and BoltzTraP2 26.3.1", "known_error": "In our tests on 28 metals, its plasma frequencies missed the measured ones by 13% in the median and were mostly too high, most of all in the magnets Fe and FeSn, at 1.7 and 2.6 times the measured."}, "notes": ["BoltzTraP2 interpolated the bands from 252 irreducible k-points. The sums over the Fermi surface are at 300 K, without spin–orbit coupling. The plasma frequency is Drude's, unscreened. All electrons are taken to have one mean free path λ, which isn't calculated. Correlations that make electrons heavier are left out."], "structure": {"cell": {"a": 4.342, "c": 10.658}, "sites": [["La", "2g", 0, 0.5, 0.2536], ["Au", "1a", 0, 0, 0], ["Zn", "1c", 0.5, 0.5, 0.5], ["Zn", "1d", 0, 0, 0.5], ["Zn", "2g", 0, 0.5, 0.8643], ["Al", "1b", 0.5, 0.5, 0], ["Al", "2g", 0, 0.5, 0.6292]], "relaxed_in": "r²SCAN", "starting_structure": "a calculated one from the Alexandria database"}, "values": {"plasma_frequency_eV": 4.59, "rms_fermi_velocity_1e5_m_per_s": 6.73, "resistivity_times_mean_free_path_1e-16_ohm_m2": 16.4, "lowest_plasma_frequency_eV": 4.22, "highest_plasma_frequency_eV": 4.76, "resistivity_times_mean_free_path_along_best_axis_1e-16_ohm_m2": 14.7, "resistivity_times_mean_free_path_along_worst_axis_1e-16_ohm_m2": 21.1}, "ground_state": {"method": "r²SCAN", "program": "dft", "energy_above_hull_meV_per_atom": 63, "magnetic_order": "none"}, "notes_on_the_results": {"notes": ["The plasma frequency is 4.76 eV in the ab plane and 4.22 along c, with a root mean square of 4.59. On their own k-mesh, these sums have 0.36 states per eV and atom at the Fermi level.", "The resistivity times λ is 14.7 × 10⁻¹⁶ Ω m² in the ab plane and 21.1 along c, with a harmonic mean of 16.4."]}, "run_times": {"this_property": ["r²SCAN single point with band energies (10 atoms, 256 k-points, bands at 50 k-points): 25 s on 4 vCPUs (AMD EPYC).", "r²SCAN single point with band energies, 4 runs (10 atoms, 256 k-points): from 13 s (bands at 105 k-points) to 23 s (bands at 320 k-points) on 16 vCPUs (AMD EPYC), summing to 68 s.", "BoltzTraP2, band interpolation and Boltzmann transport, 3 runs (10 atoms, 6 bands): from 4 s (50 irreducible k-points) to 6 s (252 irreducible k-points) on 4 vCPUs (AMD EPYC), summing to 15 s.", "Together these used 21 vCPU-minutes."]}}